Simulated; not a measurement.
{"formula": "ZrS3", "space_group": "P2_1/m", "property": "the optical frequencies, with the atoms that move in each", "method": {"name": "lattice dynamics at Γ, starting from the crystal as relaxed in r²SCAN+D4", "program": "our DFT code", "run_in": "r²SCAN+D4", "as_run": ["Our DFT code calculated the vibrations at Γ from displacements in r²SCAN+D4, for the relaxed crystal."], "in_general": "The harmonic frequencies at the zone centre of the primitive cell are calculated in the ground state's own method and magnetic order, for a metal or an insulator. They leave out the longitudinal shift, anharmonicity and the rest of the zone, so they can't show that a crystal is stable. Against 15 or more crystals' measurements, r²SCAN's and HSE06's highest frequency was typically 2 or 3% off, more if soft. Our DFT code gives the force constants, or VASP the forces on displaced atoms, from which our own scripts take them. The scripts impose the crystal's symmetry and the acoustic sum rule, and find the modes."}, "notes": ["Our DFT code calculated the vibrations at Γ from displacements in r²SCAN+D4, for the relaxed crystal."], "values": {"lowest_optical_vibration_at_Γ_in_cm⁻¹": 82, "highest_vibration_at_Γ_without_the_longitudinal_shift_in_cm⁻¹": 541}, "structure": {"cell": {"a": 5.155, "b": 3.64, "c": 9.075, "beta": 97.33}, "sites": [["Zr", "2e", 0.2156, 0.25, 0.3464], ["S", "2e", 0.0256, 0.25, 0.8265], ["S", "2e", 0.6254, 0.25, 0.8289], ["S", "2e", 0.7377, 0.25, 0.4462]], "relaxed_in": "r²SCAN+D4", "starting_structure": "a calculated one from the Materials Project"}, "notes_on_the_results": {"notes": ["Optical vibrations at Γ in cm⁻¹, each with the element that has the largest share of its kinetic energy: 82 (74% S), 96 (54% Zr), 98 (90% S), 119 (56% S), 136 (100% S), 142 (100% S), 148 (51% Zr), 218 (99% S), 234 (95% S), 234 (100% S), 236 (59% S), 242 (50% Zr), 273 (76% S), 277 (77% S), 283 (75% S), 296 (59% S), 317 (78% S), 320 (93% S), 349 (72% S), 537 (99% S), 541 (99% S). In a polar crystal these are the transverse frequencies.", "Each element's frequency in cm⁻¹, if one of its atoms moved in every primitive cell, all in step, with the other atoms held, as a root mean square over sites and directions: Zr 200 and S 274. That leaves out the forces between an atom and its own copies, the nearest 3.6 Å away, so an atom that moved alone could be far faster. The root mean square of all the frequencies at Γ, with the three acoustic ones as zero, is 258 cm⁻¹."]}, "run_times": {"this_calculation": ["Our DFT code, r²SCAN+D4 finite-difference Γ-point phonons with their ground state (8 atoms, 96 k-points): 25 s on 16 vCPUs (AMD EPYC)."]}}